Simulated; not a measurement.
{"formula": "K3Ag2PuBr9", "space_group": "C2/m", "property": "Bader charges", "method": {"name": "r²SCAN+U (U = 1 eV on Pu), with Bader's analysis of the density", "program": "our DFT code", "known_error": "In our tests on over 100 crystals, our DFT code's and VASP's mean charges of an element differed by 0.01 e in the median, and by about 0.3 e at most, in perchlorates, where our DFT code's match a calculation with all the electrons."}, "notes": ["Sites are numbered by element in the order of the structure's list, and are given only where an element's atoms differ by 0.05 e or more.", "A Bader charge is not an oxidation state: in a salt it's usually smaller, and in an alloy it also counts how the atoms share the space.", "Our own script averages the atoms' charges, and gives any maximum of the density on a bond between two like atoms of a non-metal or metalloid to those atoms.", "Electrons between the atoms, as in an electride, count as an atom's unless the density has a maximum there.", "The values leave out spin–orbit coupling.", "The remaining notes are on the crystal's structure and ground state.", "An order of f orbitals can distort a crystal far more here than it really does.", "r²SCAN+U can choose the wrong magnetic order, or give one to a crystal that really has none."], "caution": "The crystal's structure or ground state is in some doubt; see the notes after the results.", "values": {"mean_charges_e": {"K": 0.89, "Ag": 0.58, "Pu": 2.01, "Br": -0.65}, "charges_of_unlike_sites_e": {"Br1": -0.54, "Br2": -0.65, "Br3": -0.65, "Br4": -0.67}, "mean_basin_volumes_Å3": {"K": 24.6, "Ag": 20.1, "Pu": 20.2, "Br": 40.1}}, "structure": {"cell": {"a": 12.881, "b": 8.035, "c": 9.702, "beta": 92.39}, "sites": [["K", "2a", 0, 0, 0], ["K", "4i", 0.3302, 0, 0.2627], ["Ag", "4i", 0.3286, 0, 0.8349], ["Pu", "2c", 0, 0, 0.5], ["Br", "2b", 0, 0.5, 0], ["Br", "4e", 0.25, 0.25, 0], ["Br", "4i", 0.2141, 0, 0.5868], ["Br", "8j", 0.0445, 0.2395, 0.3012]], "relaxed_in": "r²SCAN+U (U = 1 eV on Pu)", "starting_structure": "a calculated one from the Alexandria database"}, "ground_state": {"method": "r²SCAN+U", "program": "our DFT code", "energy_above_hull_meV_per_atom": 53, "magnetic_order": "ferromagnetic"}, "notes_on_the_results": {"notes": ["The remaining notes are on the crystal's structure and ground state.", "The crystal's relaxation moved far from the starting structure.", "The crystal's relaxation began in space group P-3m1 with 15 atoms in the primitive cell, and didn't keep that symmetry.", "The ground state's moments on plutonium are the spins alone, without the orbital moments that spin–orbit coupling brings. The real moments on plutonium, and their order, may be quite different, or they may vanish.", "The ground state's Fermi level lies about 0.3 eV below a gap of about 0.7 eV, with 1 hole between them for every 15 atoms.", "The crystal comes out as a metal with its U, which suits insulators: a U favours moments, and an order of charges or orbitals that would open a gap can be missed."]}, "run_times": {"this_property": ["Our DFT code, r²SCAN+U single point with Bader charges (15 atoms, 256 k-points, spin-polarised): 3.9 min on 16 vCPUs (Intel Xeon)."]}}